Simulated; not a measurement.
{"formula": "AgCuMgF6", "space_group": "P-31c", "property": "refractive index and optical absorption", "method": {"name": "r²SCAN by independent particles, moved to HSE06's gap, without excitons, local fields, phonons or spin–orbit coupling", "program": "dft", "known_error": "We have no test on magnets, and in our tests on 54 other crystals with direct gaps over 1.2 eV, it missed the refractive index measured below the gap by 3% on average."}, "notes": ["HSE06 can hold up moments and open a false gap in a compound of more than divalent copper that is really a metal.", "The onsets share the error of HSE06's gap. In our tests on 44 magnetic insulators of 3d metals, HSE06 missed the measured gap, mostly an edge of absorption, by 0.7 eV on average, and was usually too wide.", "Coordinates of k are in the reciprocal axes of the conventional cell.", "The remaining notes are on the crystal's structure and ground state.", "r²SCAN can choose the wrong magnetic order, or give one to a crystal that really has none."], "caution": "Some of these results are doubtful; see the notes after them.", "structure": {"cell": {"a": 5.161, "c": 9.899}, "sites": [["Ag", "2b", 0, 0, 0], ["Cu", "2c", "1/3", "2/3", 0.25], ["Mg", "2d", "2/3", "1/3", 0.25], ["F", "12i", 0.0098, 0.3678, 0.1436]], "relaxed_in": "r²SCAN", "starting_structure": "a calculated one from the Alexandria database"}, "values": {"refractive_index_at_long_wavelengths": 2.53, "electronic_permittivity": 6.41, "refractive_index_at_589_nm": 0.0, "birefringence_at_long_wavelengths": 0.098, "birefringence_at_589_nm": 0.0, "abbe_number": null, "onset_of_direct_absorption_at_1_per_μm_eV": 1.2, "onset_above_band_gap_eV": 0.0, "onset_of_direct_absorption_at_10_per_μm_eV": 1.33, "direct_absorption_at_589_nm_per_μm": 0, "efficiency_of_an_ideal_solar_cell_0.5_μm_thick_by_direct_absorption_percent": 25.6}, "ground_state": {"method": "r²SCAN", "program": "dft", "energy_above_hull_meV_per_atom": 26, "magnetic_order": "antiferromagnetic", "kind_of_order_is_decided_in_this_method": false}, "notes_on_the_results": {"notes": ["Every transition is moved up by 0.79 eV, which makes the least direct gap 1.20 eV, as in HSE06. That is also its band gap.", "The transition across r²SCAN's least direct gap, at a point near k = (0.33, 0.33, 0.27), is weak: its Kane energy 2|p|²/m is 0.03 eV, as a mean over polarisations (0.05 across c and 0.00 along c). No transition at that point up to 3.0 eV higher has a mean Kane energy of 1 eV.", "Some polarisation reaches 1 per μm at 1.20 eV, and at 1.32 eV all of them do, a spread of 0.12 eV. By axis, it is first reached at 1.20 eV across c and 1.32 eV along c.", "Up to 8 eV, the mean ε₂, smoothed, has 5 peaks, of which the lowest in energy and the most prominent are 23 at 1.5 eV, 2.1 at 2.5 eV, 1.5 at 4.8 eV and 1.8 at 5.8 eV.", "Light of 589 nm lies above the direct gap, so the index there is the real part of a complex one, which we haven't tested and which can change fast with the wavelength. The index rises by 0.8807 from 656 to 486 nm, for an Abbe number of -1.1, which doesn't count, since the crystal absorbs at or near those wavelengths.", "The mean indices, the absorption, its onsets and the efficiency are from n and k averaged over the three principal polarisations, whose permittivities are the eigenvalues of the complex tensor. The electronic permittivity is the mean of those eigenvalues in the static limit, and so needn't be the mean index squared. At 589 nm the three polarisations have indices of 0.00, 0.00 and 0.00, and coefficients 4πk/λ of 23, 23 and 35 per μm. Where the polarisations differ much, a real film or powder can be far from their mean, depending on its grains' size and orientation. For the first, second and third polarisations, ε₁ is negative, with next to no ε₂, so no transition absorbs that light and it is reflected. The index, which is the real part of a complex one, is then nearly zero. The coefficient only says how fast the light dies away inside the crystal, and counts as zero in the mean. Strong transitions at lower photon energies push at least one polarisation's ε₁ near or below zero there. Local fields and those transitions' lifetimes would move and weaken that resonance, so the values at this wavelength are only rough.", "Sunlight (AM1.5G) offers 39.9 mA/cm² above the band gap of 1.20 eV, of which a film 500 nm thick on a mirror, with no reflection at its front, absorbs 30.9. With only the radiative loss of a perfect absorber with that gap, a film's efficiency would be 25.6%. That is as uncertain as the absorption near the edge.", "At photon energies where a polarisation has a negative ε₁ and an ε₂ under 0.05, it reflects light and hardly absorbs it, so its k counts as zero in the absorption, the onsets and the efficiency. That holds for a uniform film, and for these smeared lines, which have no far tails. Lines with tails could absorb much of that light, and so could a film of very fine grains, unless all three ε₁ are negative. Counting that k would raise the efficiency from 25.6 to 31.7%.", "The shift exceeds the gap that it corrects, so the strength of the absorption near the edge is uncertain. Where that absorption is strong, the index is uncertain too, even at long wavelengths. In a magnet one shift for all transitions is crude, and those within an ion's own shell, which colour many such crystals, are missing.", "The remaining notes are on the crystal's structure and ground state.", "The magnetic order is undecided, since the lowest states are too close to rank with confidence.", "The gap depends on the order: in r²SCAN and on the same k-points, another state, with a net moment of 2.0 μB per formula unit, has a gap that is 0.14 eV narrower.", "Without a U, the gap in r²SCAN of a compound with moments on an open d shell can be several times too narrow."]}, "run_times": {"this_property": ["HSE06 single point with band energies (18 atoms, 48 k-points, bands at 6 k-points, spin-polarised): 1.7 min on 16 vCPUs (AMD EPYC).", "r²SCAN single point with independent-particle optics, 2 runs (18 atoms, 196 k-points, spin-polarised): 36 s (1 k-point for the optics, 21 empty bands) and 7.3 min (51 empty bands) on 16 vCPUs (AMD EPYC).", "Together these used 2.6 vCPU-hours."]}}